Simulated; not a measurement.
{"material": "amorphous Al₀.₇Mg₀.₃O₁.₃₅ on 4H-SiC", "family": "amorphous insulators on GaN and silicon carbide", "design": {"channel": "4H-SiC", "host": "Al", "guest": "Mg", "share": 0.3, "nitrogen": 0}, "what": "one periodic stack of amorphous Al₀.₇Mg₀.₃O₁.₃₅ and 4H-SiC(0001), with two interfaces", "formula": "Al34Mg15C120H24O78Si120", "method": "Quenched from the melt with the learned potential PET-MAD, and partly relaxed in r²SCAN with the channel's inner planes held. The barriers use this stack's line-up, HSE06 edges for the channel, and dielectric-dependent PBE0 edges for the vibrating glass. The channel is two mirrored halves, whose backs are capped with hydrogen and face each other across a gap.", "check_against_measurements": {"summary": "Barriers for holes were compared with 18 photoemission values from three groups, mostly of simple oxides on GaN. A change of insulator within one group's values was 0.63 eV off, against 1.03 eV for predicting no change, but among the metal oxides alone it was hardly better than predicting no change. Barriers for electrons failed the same check (1.6 eV off, no better than no change), and oxynitrides, the interface's own dipole and the other properties are unchecked.", "properties": {"barrier for holes": {"bar": "missed, with an error in a change of 0.63 eV, where 0.5 was allowed and predicting no change gives 1.03", "least_change_taken_as_resolved": "0.65 eV"}}, "failed": {"barrier for electrons": "an error in a change of 1.63 eV, against a bar of 0.50 and 1.60 for predicting no change"}}, "caveats": ["The hybrid's gaps of these glasses can miss those of real films by about 2 eV either way. Silica's is 9.9 eV against a measured 8.9 (Afanas'ev and Stesmans, 2000), and MgO's barriers on GaN are 2.3 eV for holes and 0.1 for electrons, against a measured 1.2 and 2.8 (Supardan and colleagues, 2019)."], "caution": "Some of these results are doubtful; see the notes after them.", "against_photoemission": "This very pair wasn't compared. In the check's Al₂O₃ on 4H-SiC, the insulator's conduction edge over the channel's valence edge is 0.82 eV below one group's measured value, and the barrier for holes is 0.71 eV above one group's measured value. This design may miss by another amount.", "quench_ps": 13.8, "barriers_ev": {"electrons": 1.008, "holes": 2.812}, "r2scan_gap_at_one_k_point_ev": 2.649, "largest_force_left_ev_angstrom": 0.083, "structure_from_learned_potential": {"lattice_angstrom": [[9.228, 5.328, 0.0], [-9.228, 5.328, 0.0], [0.0, 0.0, 45.058]], "sites_fractional": [["Si", 0.0011, 0.5029, 0.6059], ["Si", 0.1612, 0.8401, 0.6096], ["Si", 0.9926, 0.0054, 0.6087], ["Si", 0.1644, 0.3368, 0.6088], ["Si", 0.3298, 0.6683, 0.6087], ["Si", 0.3325, 0.1728, 0.6093], ["Si", 0.4994, 0.5004, 0.6093], ["Si", 0.6633, 0.8381, 0.6087], ["Si", 0.4944, 0.0031, 0.6071], ["Si", 0.6653, 0.3336, 0.6052], ["Si", 0.8323, 0.6671, 0.6091], ["Si", 0.8265, 0.1668, 0.6077], ["C", 0.1657, 0.6722, 0.5946], ["C", 0.3286, 0.0037, 0.5945], ["C", 0.1645, 0.1696, 0.5953], ["C", 0.3333, 0.5028, 0.5949], ["C", 0.4955, 0.8348, 0.5948], ["C", 0.4989, 0.3357, 0.594], ["C", 0.6658, 0.6693, 0.5959], ["C", 0.8278, 0.0024, 0.5936], ["C", 0.6625, 0.1668, 0.5929], ["C", 0.8331, 0.5029, 0.5938], ["C", 0.994, 0.8358, 0.5951], ["C", 0.9963, 0.3334, 0.5941], ["Si", 0.167, 0.6681, 0.5524], ["Si", 0.3321, 0.0007, 0.5525], ["Si", 0.1664, 0.1671, 0.5529], ["Si", 0.3336, 0.5005, 0.5527], ["Si", 0.499, 0.8332, 0.5525], ["Si", 0.4992, 0.3334, 0.5521], ["Si", 0.6668, 0.6673, 0.553], ["Si", 0.8324, 0.0003, 0.5521], ["Si", 0.6659, 0.1663, 0.5515], ["Si", 0.8335, 0.501, 0.5517], ["Si", 0.9987, 0.8337, 0.5528], ["Si", 0.9994, 0.3329, 0.5522], ["C", 0.1667, 0.5, 0.5385], ["C", 0.3333, 0.8333, 0.5385], ["C", 0.1667, 1.0, 0.5385], ["C", 0.3333, 0.3333, 0.5385], ["C", 0.5, 0.6667, 0.5385], ["C", 0.5, 0.1667, 0.5385], ["C", 0.6667, 0.5, 0.5385], ["C", 0.8333, 0.8333, 0.5385], ["C", 0.6667, 1.0, 0.5385], ["C", 0.8333, 0.3333, 0.5385], ["C", 0.0, 0.6667, 0.5385], ["C", 0.0, 0.1667, 0.5385], ["Si", 0.1667, 0.5, 0.4964], ["Si", 0.3333, 0.8333, 0.4964], ["Si", 0.1667, 1.0, 0.4964], ["Si", 0.3333, 0.3333, 0.4964], ["Si", 0.5, 0.6667, 0.4964], ["Si", 0.5, 0.1667, 0.4964], ["Si", 0.6667, 0.5, 0.4964], ["Si", 0.8333, 0.8333, 0.4964], ["Si", 0.6667, 1.0, 0.4964], ["Si", 0.8333, 0.3333, 0.4964], ["Si", 0.0, 0.6667, 0.4964], ["Si", 0.0, 0.1667, 0.4964], ["C", 0.1667, 0.6667, 0.4824], ["C", 0.3333, 0.0, 0.4824], ["C", 0.1667, 0.1667, 0.4824], ["C", 0.3333, 0.5, 0.4824], ["C", 0.5, 0.8333, 0.4824], ["C", 0.5, 0.3333, 0.4824], ["C", 0.6667, 0.6667, 0.4824], ["C", 0.8333, 0.0, 0.4824], ["C", 0.6667, 0.1667, 0.4824], ["C", 0.8333, 0.5, 0.4824], ["C", 0.0, 0.8333, 0.4824], ["C", 0.0, 0.3333, 0.4824], ["Si", 0.1667, 0.6667, 0.4405], ["Si", 0.3333, 0.0, 0.4405], ["Si", 0.1667, 0.1667, 0.4405], ["Si", 0.3333, 0.5, 0.4405], ["Si", 0.5, 0.8333, 0.4405], ["Si", 0.5, 0.3333, 0.4405], ["Si", 0.6667, 0.6667, 0.4405], ["Si", 0.8333, 0.0, 0.4405], ["Si", 0.6667, 0.1667, 0.4405], ["Si", 0.8333, 0.5, 0.4405], ["Si", 0.0, 0.8333, 0.4405], ["Si", 0.0, 0.3333, 0.4405], ["C", 1.0, 0.5, 0.4267], ["C", 0.1667, 0.8333, 0.4267], ["C", 0.0, 0.0, 0.4267], ["C", 0.1667, 0.3333, 0.4267], ["C", 0.3333, 0.6667, 0.4267], ["C", 0.3333, 0.1667, 0.4267], ["C", 0.5, 0.5, 0.4267], ["C", 0.6667, 0.8333, 0.4267], ["C", 0.5, 1.0, 0.4267], ["C", 0.6667, 0.3333, 0.4267], ["C", 0.8333, 0.6667, 0.4267], ["C", 0.8333, 0.1667, 0.4267], ["Si", 1.0, 0.5, 0.3847], ["Si", 0.1667, 0.8333, 0.3847], ["Si", 0.0, 0.0, 0.3847], ["Si", 0.1667, 0.3333, 0.3847], ["Si", 0.3333, 0.6667, 0.3847], ["Si", 0.3333, 0.1667, 0.3847], ["Si", 0.5, 0.5, 0.3847], ["Si", 0.6667, 0.8333, 0.3847], ["Si", 0.5, 1.0, 0.3847], ["Si", 0.6667, 0.3333, 0.3847], ["Si", 0.8333, 0.6667, 0.3847], ["Si", 0.8333, 0.1667, 0.3847], ["C", 0.1667, 0.6667, 0.3707], ["C", 0.3333, 0.0, 0.3707], ["C", 0.1667, 0.1667, 0.3707], ["C", 0.3333, 0.5, 0.3707], ["C", 0.5, 0.8333, 0.3707], ["C", 0.5, 0.3333, 0.3707], ["C", 0.6667, 0.6667, 0.3707], ["C", 0.8333, 0.0, 0.3707], ["C", 0.6667, 0.1667, 0.3707], ["C", 0.8333, 0.5, 0.3707], ["C", 0.0, 0.8333, 0.3707], ["C", 0.0, 0.3333, 0.3707], ["H", 0.1667, 0.6667, 0.3469], ["H", 0.3333, 0.0, 0.3469], ["H", 0.1667, 0.1667, 0.3469], ["H", 0.3333, 0.5, 0.3469], ["H", 0.5, 0.8333, 0.3469], ["H", 0.5, 0.3333, 0.3469], ["H", 0.6667, 0.6667, 0.3469], ["H", 0.8333, 0.0, 0.3469], ["H", 0.6667, 0.1667, 0.3469], ["H", 0.8333, 0.5, 0.3469], ["H", 0.0, 0.8333, 0.3469], ["H", 0.0, 0.3333, 0.3469], ["Si", 0.0057, 0.5034, 0.9994], ["Si", 0.1677, 0.8354, 0.0007], ["Si", 0.0075, 0.0, 0.9985], ["Si", 0.1706, 0.3355, 0.999], ["Si", 0.337, 0.6741, 0.0005], ["Si", 0.343, 0.1699, 0.9998], ["Si", 0.4975, 0.502, 0.0006], ["Si", 0.6706, 0.8364, 0.9996], ["Si", 0.5017, 0.0037, 0.0014], ["Si", 0.6716, 0.339, 0.002], ["Si", 0.8287, 0.6625, 0.9988], ["Si", 0.8395, 0.1703, 0.9984], ["C", 0.1697, 0.6704, 0.0142], ["C", 0.3344, 0.0016, 0.0148], ["C", 0.1727, 0.1693, 0.0127], ["C", 0.3332, 0.504, 0.0134], ["C", 0.5045, 0.838, 0.0141], ["C", 0.5032, 0.3379, 0.0147], ["C", 0.666, 0.6671, 0.0137], ["C", 0.8396, 0.0029, 0.0126], ["C", 0.6705, 0.1695, 0.0134], ["C", 0.8384, 0.5032, 0.0139], ["C", 0.9979, 0.8302, 0.0129], ["C", 0.0046, 0.3357, 0.0132], ["Si", 0.167, 0.6672, 0.056], ["Si", 0.3332, 0.0002, 0.0563], ["Si", 0.1674, 0.1671, 0.0553], ["Si", 0.333, 0.5006, 0.0558], ["Si", 0.5008, 0.8341, 0.056], ["Si", 0.5002, 0.3342, 0.0563], ["Si", 0.6667, 0.6667, 0.0558], ["Si", 0.8348, 0.0007, 0.0551], ["Si", 0.6676, 0.167, 0.0558], ["Si", 0.8345, 0.501, 0.0559], ["Si", 0.9991, 0.8324, 0.0555], ["Si", 0.0009, 0.3335, 0.0554], ["C", 0.1667, 0.5, 0.0697], ["C", 0.3333, 0.8333, 0.0697], ["C", 0.1667, 1.0, 0.0697], ["C", 0.3333, 0.3333, 0.0697], ["C", 0.5, 0.6667, 0.0697], ["C", 0.5, 0.1667, 0.0697], ["C", 0.6667, 0.5, 0.0697], ["C", 0.8333, 0.8333, 0.0697], ["C", 0.6667, 1.0, 0.0697], ["C", 0.8333, 0.3333, 0.0697], ["C", 0.0, 0.6667, 0.0697], ["C", 0.0, 0.1667, 0.0697], ["Si", 0.1667, 0.5, 0.1118], ["Si", 0.3333, 0.8333, 0.1118], ["Si", 0.1667, 1.0, 0.1118], ["Si", 0.3333, 0.3333, 0.1118], ["Si", 0.5, 0.6667, 0.1118], ["Si", 0.5, 0.1667, 0.1118], ["Si", 0.6667, 0.5, 0.1118], ["Si", 0.8333, 0.8333, 0.1118], ["Si", 0.6667, 1.0, 0.1118], ["Si", 0.8333, 0.3333, 0.1118], ["Si", 0.0, 0.6667, 0.1118], ["Si", 0.0, 0.1667, 0.1118], ["C", 0.1667, 0.6667, 0.1258], ["C", 0.3333, 0.0, 0.1258], ["C", 0.1667, 0.1667, 0.1258], ["C", 0.3333, 0.5, 0.1258], ["C", 0.5, 0.8333, 0.1258], ["C", 0.5, 0.3333, 0.1258], ["C", 0.6667, 0.6667, 0.1258], ["C", 0.8333, 0.0, 0.1258], ["C", 0.6667, 0.1667, 0.1258], ["C", 0.8333, 0.5, 0.1258], ["C", 0.0, 0.8333, 0.1258], ["C", 0.0, 0.3333, 0.1258], ["Si", 0.1667, 0.6667, 0.1677], ["Si", 0.3333, 0.0, 0.1677], ["Si", 0.1667, 0.1667, 0.1677], ["Si", 0.3333, 0.5, 0.1677], ["Si", 0.5, 0.8333, 0.1677], ["Si", 0.5, 0.3333, 0.1677], ["Si", 0.6667, 0.6667, 0.1677], ["Si", 0.8333, 0.0, 0.1677], ["Si", 0.6667, 0.1667, 0.1677], ["Si", 0.8333, 0.5, 0.1677], ["Si", 0.0, 0.8333, 0.1677], ["Si", 0.0, 0.3333, 0.1677], ["C", 1.0, 0.5, 0.1815], ["C", 0.1667, 0.8333, 0.1815], ["C", 0.0, 0.0, 0.1815], ["C", 0.1667, 0.3333, 0.1815], ["C", 0.3333, 0.6667, 0.1815], ["C", 0.3333, 0.1667, 0.1815], ["C", 0.5, 0.5, 0.1815], ["C", 0.6667, 0.8333, 0.1815], ["C", 0.5, 1.0, 0.1815], ["C", 0.6667, 0.3333, 0.1815], ["C", 0.8333, 0.6667, 0.1815], ["C", 0.8333, 0.1667, 0.1815], ["Si", 1.0, 0.5, 0.2235], ["Si", 0.1667, 0.8333, 0.2235], ["Si", 0.0, 0.0, 0.2235], ["Si", 0.1667, 0.3333, 0.2235], ["Si", 0.3333, 0.6667, 0.2235], ["Si", 0.3333, 0.1667, 0.2235], ["Si", 0.5, 0.5, 0.2235], ["Si", 0.6667, 0.8333, 0.2235], ["Si", 0.5, 1.0, 0.2235], ["Si", 0.6667, 0.3333, 0.2235], ["Si", 0.8333, 0.6667, 0.2235], ["Si", 0.8333, 0.1667, 0.2235], ["C", 0.1667, 0.6667, 0.2375], ["C", 0.3333, 0.0, 0.2375], ["C", 0.1667, 0.1667, 0.2375], ["C", 0.3333, 0.5, 0.2375], ["C", 0.5, 0.8333, 0.2375], ["C", 0.5, 0.3333, 0.2375], ["C", 0.6667, 0.6667, 0.2375], ["C", 0.8333, 0.0, 0.2375], ["C", 0.6667, 0.1667, 0.2375], ["C", 0.8333, 0.5, 0.2375], ["C", 0.0, 0.8333, 0.2375], ["C", 0.0, 0.3333, 0.2375], ["H", 0.1667, 0.6667, 0.2613], ["H", 0.3333, 0.0, 0.2613], ["H", 0.1667, 0.1667, 0.2613], ["H", 0.3333, 0.5, 0.2613], ["H", 0.5, 0.8333, 0.2613], ["H", 0.5, 0.3333, 0.2613], ["H", 0.6667, 0.6667, 0.2613], ["H", 0.8333, 0.0, 0.2613], ["H", 0.6667, 0.1667, 0.2613], ["H", 0.8333, 0.5, 0.2613], ["H", 0.0, 0.8333, 0.2613], ["H", 0.0, 0.3333, 0.2613], ["Al", 0.4677, 0.5119, 0.7188], ["O", 0.263, 0.4056, 0.7883], ["O", 0.8239, 0.8666, 0.6899], ["Al", 0.8531, 0.9529, 0.8862], ["O", 0.1539, 0.9877, 0.6997], ["O", 0.4817, 0.6287, 0.7501], ["O", 0.8606, 0.462, 0.7658], ["O", 0.4942, 0.0152, 0.6436], ["O", 0.3124, 0.9516, 0.8151], ["Mg", 0.1485, 0.1705, 0.704], ["O", 0.0707, 0.7038, 0.9154], ["O", 0.4779, 0.4005, 0.7554], ["Al", 0.7319, 0.1271, 0.831], ["Al", 0.4458, 0.5175, 0.7805], ["Al", 0.8818, 0.0753, 0.734], ["Al", 0.6217, 0.6289, 0.879], ["O", 0.1851, 0.0126, 0.9142], ["O", 0.8362, 0.6456, 0.6472], ["O", 0.0964, 0.7888, 0.7679], ["Al", 0.6402, 0.489, 0.9438], ["Al", 0.84, 0.4837, 0.6595], ["Mg", 0.101, 0.3994, 0.8178], ["Mg", 0.3111, 0.0101, 0.6705], ["O", 0.5937, 0.4613, 0.8634], ["O", 0.9424, 0.3838, 0.908], ["O", 0.6646, 0.3458, 0.9654], ["Mg", 0.1909, 0.8547, 0.7256], ["O", 0.3696, 0.1759, 0.8632], ["O", 0.1517, 0.8577, 0.645], ["O", 0.3627, 0.8796, 0.9098], ["O", 0.4522, 0.784, 0.8099], ["O", 0.6708, 0.8802, 0.9011], ["O", 0.685, 0.3337, 0.6421], ["Al", 0.29, 0.5726, 0.8764], ["O", 0.1227, 0.6069, 0.8077], ["O", 0.1612, 0.3554, 0.6444], ["O", 0.3151, 0.6617, 0.6459], ["Mg", 0.5591, 0.9805, 0.8928], ["O", 0.2646, 0.7143, 0.8615], ["Al", 0.561, 0.801, 0.7329], ["O", 0.115, 0.8511, 0.8615], ["O", 0.8943, 0.8621, 0.9159], ["O", 0.9711, 0.0117, 0.6443], ["O", 0.4846, 0.0059, 0.9644], ["O", 0.8027, 0.6429, 0.9622], ["O", 0.7493, 0.9692, 0.8238], ["O", 0.0273, 0.1909, 0.8035], ["Al", 0.9396, 0.0286, 0.8224], ["O", 0.5105, 0.696, 0.6986], ["Mg", 0.5923, 0.7547, 0.8317], ["Al", 0.9419, 0.3222, 0.7059], ["Al", 0.1644, 0.5025, 0.6623], ["O", 0.5717, 0.5781, 0.8092], ["Mg", 0.6619, 0.6853, 0.6733], ["O", 0.6109, 0.5006, 0.6977], ["O", 0.3249, 0.3511, 0.9096], ["O", 0.6328, 0.6146, 0.9173], ["Al", 0.4646, 0.2496, 0.7733], ["O", 0.3445, 0.8874, 0.6978], ["O", 0.0365, 0.9957, 0.9629], ["O", 0.3412, 0.6913, 0.9639], ["Mg", 0.166, 0.0447, 0.8731], ["Al", 0.6481, 0.4786, 0.8244], ["O", 0.5836, 0.2203, 0.7496], ["O", 0.2706, 0.1288, 0.7783], ["Al", 0.826, 0.209, 0.9263], ["O", 0.535, 0.2858, 0.8109], ["Mg", 0.5998, 0.9395, 0.7836], ["Al", 0.3389, 0.8444, 0.9477], ["Mg", 0.9971, 0.8778, 0.6708], ["Al", 0.4532, 0.3256, 0.8878], ["Al", 0.8129, 0.0075, 0.6696], ["O", 0.369, 0.1752, 0.9635], ["O", 0.6677, 0.8344, 0.9639], ["O", 0.6949, 0.1493, 0.7946], ["O", 0.8172, 0.3773, 0.6917], ["O", 0.0039, 0.5053, 0.6436], ["O", 0.1779, 0.8404, 0.9636], ["Mg", 0.4649, 0.8298, 0.6731], ["Al", 0.5359, 0.1882, 0.9434], ["O", 0.1547, 0.4109, 0.8609], ["O", 0.8013, 0.154, 0.6442], ["O", 0.8556, 0.2314, 0.7398], ["O", 0.766, 0.7697, 0.8597], ["O", 0.0656, 0.1467, 0.7445], ["Mg", 0.9327, 0.7666, 0.8415], ["Al", 0.0498, 0.8672, 0.9348], ["O", 0.8405, 0.5858, 0.8173], ["O", 0.5223, 0.2077, 0.6881], ["O", 0.6436, 0.1453, 0.9194], ["O", 0.6532, 0.0302, 0.6895], ["Al", 0.1667, 0.9427, 0.7921], ["O", 0.5112, 0.4928, 0.6455], ["Al", 0.982, 0.3003, 0.8767], ["O", 0.4818, 0.8971, 0.7481], ["Al", 0.3249, 0.4706, 0.9379], ["O", 0.1092, 0.4692, 0.6983], ["O", 0.659, 0.8457, 0.6451], ["O", 0.3371, 0.3503, 0.699], ["Al", 0.4472, 0.1188, 0.8354], ["O", 0.2399, 0.5525, 0.9155], ["O", 0.0083, 0.9192, 0.809], ["Al", 0.16, 0.2222, 0.7771], ["Al", 0.644, 0.1623, 0.6649], ["Mg", 0.2067, 0.1696, 0.9399], ["O", 0.848, 0.1786, 0.9628], ["Mg", 0.6569, 0.3697, 0.7178], ["Al", 0.2873, 0.7616, 0.822], ["O", 0.0146, 0.5084, 0.9638], ["O", 0.556, 0.3331, 0.9187], ["O", 0.7347, 0.9235, 0.7495], ["O", 0.4856, 0.4953, 0.9631], ["Al", 0.7615, 0.2743, 0.7663], ["Al", 0.0653, 0.5418, 0.9273], ["Al", 0.2017, 0.8018, 0.8872], ["O", 0.1896, 0.3383, 0.962], ["Al", 0.7177, 0.7976, 0.9308], ["O", 0.5709, 0.0736, 0.8517], ["Al", 0.4592, 0.3412, 0.6722], ["Al", 0.9755, 0.6086, 0.7885], ["O", 0.9934, 0.0441, 0.8596], ["Mg", 0.515, 0.0432, 0.7196], ["O", 0.9427, 0.1546, 0.6958], ["O", 0.886, 0.2763, 0.844], ["O", 0.8988, 0.1383, 0.8992], ["O", 0.4688, 0.6327, 0.8671], ["O", 0.3461, 0.1905, 0.6458]]}, "structure_after_r2scan": {"lattice_angstrom": [[9.228, 5.328, 0.0], [-9.228, 5.328, 0.0], [0.0, 0.0, 45.058]], "sites_fractional": [["Si", 1.0, 0.5005, 0.6064], ["Si", 0.1625, 0.8374, 0.6096], ["Si", 0.9935, 0.0026, 0.6085], ["Si", 0.1646, 0.3349, 0.6088], ["Si", 0.3296, 0.6655, 0.6088], ["Si", 0.3326, 0.1694, 0.6091], ["Si", 0.4993, 0.4975, 0.6091], ["Si", 0.6642, 0.8356, 0.6085], ["Si", 0.4958, 0.0012, 0.6077], ["Si", 0.6644, 0.3308, 0.6055], ["Si", 0.8328, 0.664, 0.6091], ["Si", 0.8275, 0.1648, 0.6078], ["C", 0.1652, 0.6693, 0.5947], ["C", 0.33, 0.0013, 0.5946], ["C", 0.1648, 0.1676, 0.5953], ["C", 0.3336, 0.5008, 0.5948], ["C", 0.4959, 0.8327, 0.595], ["C", 0.4987, 0.3331, 0.5938], ["C", 0.6663, 0.667, 0.5959], ["C", 0.8288, 0.0006, 0.5935], ["C", 0.6632, 0.1652, 0.5931], ["C", 0.8324, 0.4999, 0.5939], ["C", 0.995, 0.8334, 0.5951], ["C", 0.9966, 0.3321, 0.5942], ["Si", 0.1668, 0.6675, 0.5525], ["Si", 0.3325, 0.0002, 0.5526], ["Si", 0.1665, 0.1668, 0.5529], ["Si", 0.3337, 0.5002, 0.5528], ["Si", 0.499, 0.8329, 0.5526], ["Si", 0.4992, 0.3329, 0.5521], ["Si", 0.667, 0.667, 0.553], ["Si", 0.8325, 0.0001, 0.5522], ["Si", 0.6659, 0.1659, 0.5517], ["Si", 0.8334, 0.5004, 0.5519], ["Si", 0.9988, 0.8332, 0.5528], ["Si", 0.9993, 0.3326, 0.5523], ["C", 0.1667, 0.5, 0.5385], ["C", 0.3333, 0.8333, 0.5385], ["C", 0.1667, 1.0, 0.5385], ["C", 0.3333, 0.3333, 0.5385], ["C", 0.5, 0.6667, 0.5385], ["C", 0.5, 0.1667, 0.5385], ["C", 0.6667, 0.5, 0.5385], ["C", 0.8333, 0.8333, 0.5385], ["C", 0.6667, 1.0, 0.5385], ["C", 0.8333, 0.3333, 0.5385], ["C", 0.0, 0.6667, 0.5385], ["C", 0.0, 0.1667, 0.5385], ["Si", 0.1667, 0.5, 0.4964], ["Si", 0.3333, 0.8333, 0.4964], ["Si", 0.1667, 1.0, 0.4964], ["Si", 0.3333, 0.3333, 0.4964], ["Si", 0.5, 0.6667, 0.4964], ["Si", 0.5, 0.1667, 0.4964], ["Si", 0.6667, 0.5, 0.4964], ["Si", 0.8333, 0.8333, 0.4964], ["Si", 0.6667, 1.0, 0.4964], ["Si", 0.8333, 0.3333, 0.4964], ["Si", 0.0, 0.6667, 0.4964], ["Si", 0.0, 0.1667, 0.4964], ["C", 0.1667, 0.6667, 0.4824], ["C", 0.3333, 0.0, 0.4824], ["C", 0.1667, 0.1667, 0.4824], ["C", 0.3333, 0.5, 0.4824], ["C", 0.5, 0.8333, 0.4824], ["C", 0.5, 0.3333, 0.4824], ["C", 0.6667, 0.6667, 0.4824], ["C", 0.8333, 0.0, 0.4824], ["C", 0.6667, 0.1667, 0.4824], ["C", 0.8333, 0.5, 0.4824], ["C", 0.0, 0.8333, 0.4824], ["C", 0.0, 0.3333, 0.4824], ["Si", 0.1667, 0.6667, 0.4405], ["Si", 0.3333, 0.0, 0.4405], ["Si", 0.1667, 0.1667, 0.4405], ["Si", 0.3333, 0.5, 0.4405], ["Si", 0.5, 0.8333, 0.4405], ["Si", 0.5, 0.3333, 0.4405], ["Si", 0.6667, 0.6667, 0.4405], ["Si", 0.8333, 0.0, 0.4405], ["Si", 0.6667, 0.1667, 0.4405], ["Si", 0.8333, 0.5, 0.4405], ["Si", 0.0, 0.8333, 0.4405], ["Si", 0.0, 0.3333, 0.4405], ["C", 1.0, 0.5, 0.4267], ["C", 0.1667, 0.8333, 0.4267], ["C", 0.0, 0.0, 0.4267], ["C", 0.1667, 0.3333, 0.4267], ["C", 0.3333, 0.6667, 0.4267], ["C", 0.3333, 0.1667, 0.4267], ["C", 0.5, 0.5, 0.4267], ["C", 0.6667, 0.8333, 0.4267], ["C", 0.5, 1.0, 0.4267], ["C", 0.6667, 0.3333, 0.4267], ["C", 0.8333, 0.6667, 0.4267], ["C", 0.8333, 0.1667, 0.4267], ["Si", 1.0, 0.5, 0.3847], ["Si", 0.1667, 0.8333, 0.3847], ["Si", 0.0, 0.0, 0.3847], ["Si", 0.1667, 0.3333, 0.3847], ["Si", 0.3333, 0.6667, 0.3847], ["Si", 0.3333, 0.1667, 0.3847], ["Si", 0.5, 0.5, 0.3847], ["Si", 0.6667, 0.8333, 0.3847], ["Si", 0.5, 1.0, 0.3847], ["Si", 0.6667, 0.3333, 0.3847], ["Si", 0.8333, 0.6667, 0.3847], ["Si", 0.8333, 0.1667, 0.3847], ["C", 0.1667, 0.6667, 0.3707], ["C", 0.3333, 0.0, 0.3707], ["C", 0.1667, 0.1667, 0.3707], ["C", 0.3333, 0.5, 0.3707], ["C", 0.5, 0.8333, 0.3707], ["C", 0.5, 0.3333, 0.3707], ["C", 0.6667, 0.6667, 0.3707], ["C", 0.8333, 0.0, 0.3707], ["C", 0.6667, 0.1667, 0.3707], ["C", 0.8333, 0.5, 0.3707], ["C", 0.0, 0.8333, 0.3707], ["C", 0.0, 0.3333, 0.3707], ["H", 0.1667, 0.6667, 0.3469], ["H", 0.3333, 0.0, 0.3469], ["H", 0.1667, 0.1667, 0.3469], ["H", 0.3333, 0.5, 0.3469], ["H", 0.5, 0.8333, 0.3469], ["H", 0.5, 0.3333, 0.3469], ["H", 0.6667, 0.6667, 0.3469], ["H", 0.8333, 0.0, 0.3469], ["H", 0.6667, 0.1667, 0.3469], ["H", 0.8333, 0.5, 0.3469], ["H", 0.0, 0.8333, 0.3469], ["H", 0.0, 0.3333, 0.3469], ["Si", 0.005, 0.4983, 0.9995], ["Si", 0.1642, 0.8326, 0.0012], ["Si", 0.0052, 0.0002, 0.9997], ["Si", 0.1722, 0.3334, 0.9985], ["Si", 0.3335, 0.6726, 0.9994], ["Si", 0.3428, 0.167, 0.9999], ["Si", 0.4991, 0.4985, 0.0009], ["Si", 0.6688, 0.8318, 0.9993], ["Si", 0.4974, 0.9974, 0.0001], ["Si", 0.6712, 0.334, 0.0025], ["Si", 0.8283, 0.6587, 0.9993], ["Si", 0.8398, 0.1664, 0.999], ["C", 0.167, 0.6675, 0.0144], ["C", 0.333, 0.9979, 0.0147], ["C", 0.1728, 0.168, 0.013], ["C", 0.3341, 0.503, 0.0127], ["C", 0.5029, 0.8343, 0.0134], ["C", 0.5035, 0.3349, 0.015], ["C", 0.6659, 0.6643, 0.0139], ["C", 0.8366, 0.9989, 0.0131], ["C", 0.6684, 0.1639, 0.0131], ["C", 0.8382, 0.4993, 0.0142], ["C", 0.9959, 0.829, 0.0134], ["C", 0.0051, 0.3322, 0.0135], ["Si", 0.1666, 0.6667, 0.0559], ["Si", 0.3331, 0.9996, 0.0561], ["Si", 0.1677, 0.1671, 0.0554], ["Si", 0.3331, 0.5007, 0.0554], ["Si", 0.5004, 0.8336, 0.0555], ["Si", 0.5002, 0.3336, 0.0563], ["Si", 0.6665, 0.6662, 0.0558], ["Si", 0.834, 0.9998, 0.0553], ["Si", 0.6669, 0.1655, 0.0556], ["Si", 0.8347, 0.5004, 0.0559], ["Si", 0.9985, 0.832, 0.0556], ["Si", 0.0013, 0.333, 0.0554], ["C", 0.1667, 0.5, 0.0697], ["C", 0.3333, 0.8333, 0.0697], ["C", 0.1667, 1.0, 0.0697], ["C", 0.3333, 0.3333, 0.0697], ["C", 0.5, 0.6667, 0.0697], ["C", 0.5, 0.1667, 0.0697], ["C", 0.6667, 0.5, 0.0697], ["C", 0.8333, 0.8333, 0.0697], ["C", 0.6667, 1.0, 0.0697], ["C", 0.8333, 0.3333, 0.0697], ["C", 0.0, 0.6667, 0.0697], ["C", 0.0, 0.1667, 0.0697], ["Si", 0.1667, 0.5, 0.1118], ["Si", 0.3333, 0.8333, 0.1118], ["Si", 0.1667, 1.0, 0.1118], ["Si", 0.3333, 0.3333, 0.1118], ["Si", 0.5, 0.6667, 0.1118], ["Si", 0.5, 0.1667, 0.1118], ["Si", 0.6667, 0.5, 0.1118], ["Si", 0.8333, 0.8333, 0.1118], ["Si", 0.6667, 1.0, 0.1118], ["Si", 0.8333, 0.3333, 0.1118], ["Si", 0.0, 0.6667, 0.1118], ["Si", 0.0, 0.1667, 0.1118], ["C", 0.1667, 0.6667, 0.1258], ["C", 0.3333, 0.0, 0.1258], ["C", 0.1667, 0.1667, 0.1258], ["C", 0.3333, 0.5, 0.1258], ["C", 0.5, 0.8333, 0.1258], ["C", 0.5, 0.3333, 0.1258], ["C", 0.6667, 0.6667, 0.1258], ["C", 0.8333, 0.0, 0.1258], ["C", 0.6667, 0.1667, 0.1258], ["C", 0.8333, 0.5, 0.1258], ["C", 0.0, 0.8333, 0.1258], ["C", 0.0, 0.3333, 0.1258], ["Si", 0.1667, 0.6667, 0.1677], ["Si", 0.3333, 0.0, 0.1677], ["Si", 0.1667, 0.1667, 0.1677], ["Si", 0.3333, 0.5, 0.1677], ["Si", 0.5, 0.8333, 0.1677], ["Si", 0.5, 0.3333, 0.1677], ["Si", 0.6667, 0.6667, 0.1677], ["Si", 0.8333, 0.0, 0.1677], ["Si", 0.6667, 0.1667, 0.1677], ["Si", 0.8333, 0.5, 0.1677], ["Si", 0.0, 0.8333, 0.1677], ["Si", 0.0, 0.3333, 0.1677], ["C", 1.0, 0.5, 0.1815], ["C", 0.1667, 0.8333, 0.1815], ["C", 0.0, 0.0, 0.1815], ["C", 0.1667, 0.3333, 0.1815], ["C", 0.3333, 0.6667, 0.1815], ["C", 0.3333, 0.1667, 0.1815], ["C", 0.5, 0.5, 0.1815], ["C", 0.6667, 0.8333, 0.1815], ["C", 0.5, 1.0, 0.1815], ["C", 0.6667, 0.3333, 0.1815], ["C", 0.8333, 0.6667, 0.1815], ["C", 0.8333, 0.1667, 0.1815], ["Si", 1.0, 0.5, 0.2235], ["Si", 0.1667, 0.8333, 0.2235], ["Si", 0.0, 0.0, 0.2235], ["Si", 0.1667, 0.3333, 0.2235], ["Si", 0.3333, 0.6667, 0.2235], ["Si", 0.3333, 0.1667, 0.2235], ["Si", 0.5, 0.5, 0.2235], ["Si", 0.6667, 0.8333, 0.2235], ["Si", 0.5, 1.0, 0.2235], ["Si", 0.6667, 0.3333, 0.2235], ["Si", 0.8333, 0.6667, 0.2235], ["Si", 0.8333, 0.1667, 0.2235], ["C", 0.1667, 0.6667, 0.2375], ["C", 0.3333, 0.0, 0.2375], ["C", 0.1667, 0.1667, 0.2375], ["C", 0.3333, 0.5, 0.2375], ["C", 0.5, 0.8333, 0.2375], ["C", 0.5, 0.3333, 0.2375], ["C", 0.6667, 0.6667, 0.2375], ["C", 0.8333, 0.0, 0.2375], ["C", 0.6667, 0.1667, 0.2375], ["C", 0.8333, 0.5, 0.2375], ["C", 0.0, 0.8333, 0.2375], ["C", 0.0, 0.3333, 0.2375], ["H", 0.1667, 0.6667, 0.2613], ["H", 0.3333, 0.0, 0.2613], ["H", 0.1667, 0.1667, 0.2613], ["H", 0.3333, 0.5, 0.2613], ["H", 0.5, 0.8333, 0.2613], ["H", 0.5, 0.3333, 0.2613], ["H", 0.6667, 0.6667, 0.2613], ["H", 0.8333, 0.0, 0.2613], ["H", 0.6667, 0.1667, 0.2613], ["H", 0.8333, 0.5, 0.2613], ["H", 0.0, 0.8333, 0.2613], ["H", 0.0, 0.3333, 0.2613], ["Al", 0.4763, 0.5112, 0.7135], ["O", 0.2858, 0.383, 0.7862], ["O", 0.8283, 0.8605, 0.6896], ["Al", 0.8611, 0.9331, 0.8863], ["O", 0.1583, 0.9768, 0.6995], ["O", 0.5066, 0.6059, 0.7479], ["O", 0.8723, 0.4401, 0.7664], ["O", 0.4987, 0.0119, 0.6442], ["O", 0.3263, 0.9265, 0.816], ["Mg", 0.1594, 0.1635, 0.7028], ["O", 0.1382, 0.6915, 0.9187], ["O", 0.5066, 0.3724, 0.7554], ["Al", 0.7512, 0.1077, 0.8309], ["Al", 0.4698, 0.4907, 0.7781], ["Al", 0.8963, 0.0587, 0.7329], ["Al", 0.6361, 0.6042, 0.8784], ["O", 0.1811, 0.0034, 0.9162], ["O", 0.8352, 0.64, 0.6473], ["O", 0.1087, 0.7667, 0.7682], ["Al", 0.6485, 0.4766, 0.9442], ["Al", 0.8341, 0.4745, 0.6609], ["Mg", 0.1186, 0.375, 0.8178], ["Mg", 0.3193, 0.0027, 0.671], ["O", 0.6082, 0.4364, 0.8632], ["O", 0.9781, 0.3711, 0.9094], ["O", 0.667, 0.3363, 0.966], ["Mg", 0.1938, 0.8434, 0.7257], ["O", 0.3809, 0.1485, 0.8637], ["O", 0.1558, 0.8528, 0.6451], ["O", 0.3834, 0.896, 0.9073], ["O", 0.472, 0.7635, 0.809], ["O", 0.6772, 0.8636, 0.8999], ["O", 0.6802, 0.3296, 0.6426], ["Al", 0.3114, 0.551, 0.8758], ["O", 0.1397, 0.5846, 0.8075], ["O", 0.1614, 0.3535, 0.6443], ["O", 0.3148, 0.6577, 0.6459], ["Mg", 0.58, 0.9777, 0.8935], ["O", 0.2891, 0.6945, 0.8606], ["Al", 0.5815, 0.784, 0.7328], ["O", 0.1229, 0.8224, 0.8641], ["O", 0.8921, 0.8413, 0.9174], ["O", 0.9722, 0.005, 0.6441], ["O", 0.4733, 0.9955, 0.9632], ["O", 0.8035, 0.6354, 0.9629], ["O", 0.7679, 0.9488, 0.8238], ["O", 0.05, 0.1677, 0.8038], ["Al", 0.9575, 0.0066, 0.823], ["O", 0.5195, 0.6877, 0.6971], ["Mg", 0.6094, 0.731, 0.8308], ["Al", 0.9439, 0.3083, 0.7057], ["Al", 0.1617, 0.4989, 0.6621], ["O", 0.5911, 0.5539, 0.8078], ["Mg", 0.6727, 0.68, 0.6707], ["O", 0.6212, 0.4912, 0.6956], ["O", 0.3339, 0.3247, 0.909], ["O", 0.6326, 0.5958, 0.9171], ["Al", 0.4774, 0.2187, 0.7743], ["O", 0.3505, 0.877, 0.6986], ["O", 0.031, 0.0025, 0.9639], ["O", 0.3258, 0.6918, 0.9634], ["Mg", 0.1765, 0.0187, 0.8745], ["Al", 0.663, 0.453, 0.8242], ["O", 0.5942, 0.1896, 0.7499], ["O", 0.2828, 0.101, 0.7778], ["Al", 0.8453, 0.1999, 0.9267], ["O", 0.5474, 0.258, 0.8116], ["Mg", 0.6191, 0.9202, 0.7834], ["Al", 0.3103, 0.8299, 0.9433], ["Mg", 0.0031, 0.8728, 0.6704], ["Al", 0.4636, 0.3016, 0.8873], ["Al", 0.8179, 0.0025, 0.6691], ["O", 0.3704, 0.1735, 0.9639], ["O", 0.6664, 0.8231, 0.9636], ["O", 0.7155, 0.1294, 0.7944], ["O", 0.8104, 0.3542, 0.6913], ["O", 0.0001, 0.5014, 0.6441], ["O", 0.1626, 0.8386, 0.9641], ["Mg", 0.4721, 0.8237, 0.6726], ["Al", 0.5459, 0.1758, 0.9433], ["O", 0.1743, 0.39, 0.8608], ["O", 0.8043, 0.1511, 0.6443], ["O", 0.8684, 0.2127, 0.7394], ["O", 0.7814, 0.7481, 0.8604], ["O", 0.0798, 0.1311, 0.7435], ["Mg", 0.9456, 0.7395, 0.8426], ["Al", 0.0461, 0.8782, 0.9389], ["O", 0.8562, 0.5602, 0.8182], ["O", 0.5202, 0.1967, 0.6884], ["O", 0.6643, 0.1417, 0.9204], ["O", 0.6609, 0.0225, 0.6893], ["Al", 0.1803, 0.9176, 0.793], ["O", 0.513, 0.4877, 0.6451], ["Al", 0.0025, 0.2812, 0.8771], ["O", 0.4985, 0.8732, 0.748], ["Al", 0.3479, 0.4497, 0.9367], ["O", 0.1067, 0.4627, 0.6981], ["O", 0.6623, 0.8415, 0.6449], ["O", 0.3464, 0.3439, 0.6976], ["Al", 0.4614, 0.0939, 0.8362], ["O", 0.2772, 0.5396, 0.9153], ["O", 0.0245, 0.8942, 0.8106], ["Al", 0.1767, 0.2, 0.7762], ["Al", 0.6505, 0.1597, 0.6663], ["Mg", 0.2092, 0.1639, 0.9401], ["O", 0.8573, 0.1703, 0.9636], ["Mg", 0.6378, 0.3504, 0.721], ["Al", 0.3066, 0.7376, 0.821], ["O", 0.0156, 0.4943, 0.964], ["O", 0.5672, 0.3202, 0.9187], ["O", 0.7539, 0.9056, 0.7491], ["O", 0.4944, 0.4865, 0.9633], ["Al", 0.7746, 0.2533, 0.766], ["Al", 0.1054, 0.5223, 0.9306], ["Al", 0.2271, 0.7799, 0.8858], ["O", 0.1988, 0.3366, 0.9613], ["Al", 0.7128, 0.7796, 0.9307], ["O", 0.5912, 0.0572, 0.8516], ["Al", 0.4685, 0.3321, 0.6707], ["Al", 0.99, 0.5851, 0.7889], ["O", 0.0061, 0.0222, 0.8606], ["Mg", 0.5238, 0.0201, 0.7208], ["O", 0.9538, 0.1462, 0.6948], ["O", 0.9064, 0.2548, 0.8442], ["O", 0.9097, 0.1193, 0.8997], ["O", 0.4855, 0.6054, 0.8649], ["O", 0.3481, 0.1832, 0.6455]]}, "definitions": "The barrier for holes is the channel's valence edge less the insulator's, and that for electrons is the insulator's conduction edge less the channel's. By our own rule, the glass's valence edge passes over one filled level for every 20 anions, which in oxides usually puts it 0.2 to 0.7 eV under the highest, and with nitrogen can put it further. Its conduction edge passes over up to as many empty levels that are spread over fewer than ten atoms.", "notes_on_the_results": {"known_limit": "Against 12 measured cases on GaN and SiC, ten of this method's conduction edges were within about 0.8 eV, as often high as low. MgO's was about 3 eV too low, and that of an oxide of Al and Ti 1.5 eV too high. So a change in the barrier for electrons between insulators was no better than predicting none. "}, "run_times": ["r²SCAN and HSE06 on the channel's crystal (8 atoms): 8 s on 16 vCPUs (Intel Xeon).", "melt, quench and vibrations of the glass with PET-MAD, 6 runs (127 atoms): 1,155 to 2,069 s each on 4 vCPUs (AMD EPYC, Intel Xeon).", "r²SCAN relaxation of the glass in the DFT code, 6 runs (127 atoms): 81 to 301 s each on 16 vCPUs (AMD EPYC, Intel Xeon).", "levels of the glass in the DFT code, once with HSE06 and twice with dielectric-dependent PBE0, 6 runs (127 atoms): 262 to 543 s each on 16 vCPUs (Intel Xeon).", "melt and quench of the insulator on the channel with PET-MAD, 10 runs (295 atoms): 669 to 1,123 s each on 16 vCPUs (AMD EPYC, Intel Xeon).", "r²SCAN relaxation of the stack in the DFT code, 10 runs (391 atoms): 143 to 225 s each on 16 vCPUs (AMD EPYC, Intel Xeon)."]}